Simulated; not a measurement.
{"formula": "ScNi6P4", "space_group": "P-6m2", "property": "relaxed structure and formation energy", "method": {"name": "r²SCAN", "program": "dft", "known_error": "On compounds other than oxides and halides in our tests, it missed measured formation enthalpies by 0.06 eV per atom and volumes by 1.6% on average. Its competing phases and elements may have used one too. Put on one zero, their energies agreed within 0.13 meV per atom in nine of ten, but about one magnetic run in fifty ended in another state."}, "notes": ["A learned potential took the relaxation's first steps, and DFT finished it. No distortion of lower symmetry was looked for, except any that an order of spins or orbitals brings, so the crystal may be unstable against one.", "The hull is built from a list of measured and predicted phases of these elements, in the same method. Most of those were relaxed by a learned potential and then loosely by DFT, which in a few left the potential's cell as it was.", "In our tests the cohesive energies of 22 transition metals missed by 0.4 eV per atom on average, and a compound carries its elements' errors in proportion.", "The states at the Fermi level are averaged over about 0.1 eV.", "A label such as Ni1 counts that element's sites, in the structure's order.", "The formation energy is relative to hcp Sc (ferromagnetic in r²SCAN, unlike the real metal; the moments lower that metal by about 40 meV per Sc atom), ferromagnetic fcc Ni and black P (measured enthalpies usually start from red P or else from white P, which lies higher).", "Our list of phases has no other structure of this formula, so none was compared."], "values": {"formation_energy_eV_per_atom": -0.717, "energy_above_hull_meV_per_atom": 57, "cohesive_energy_eV_per_atom": 4.85, "band_gap_eV": 0.0, "states_at_fermi_level_per_eV_per_atom": 0.38, "unenhanced_sommerfeld_coefficient_mJ_per_K2_per_mol_of_atoms": 0.9, "density_g_per_cm3": 6.66, "volume_Å3_per_atom": 11.81, "magnetic_order": "none", "dimensions_of_bonding": 3, "is_polar": false, "nearest_neighbours_Å": {"Ni–P": 2.19, "Sc–P": 2.73}, "neighbours": {"Sc": "6 P at 2.73 Å, 6 Ni at 2.87 Å and 2 Sc at 3.49 Å [ScP₆ trigonal prism; 6 more Ni at 3.30 Å]", "Ni1": "5 P (1 at 2.31 and 4 at 2.36 Å) and 6 Ni (2 at 2.56 and 4 at 2.68 Å)", "Ni2": "4 P (2 at 2.19 and 2 at 2.31 Å), 6 Ni (2 at 2.61 and 4 at 2.68 Å) and 2 Sc at 2.87 Å [NiP₄ tetrahedron, angles 98 to 112°]", "P1": "9 Ni at 2.31 Å", "P2": "6 Ni (2 at 2.19 and 4 at 2.36 Å) and 2 Sc at 2.73 Å"}, "lowest_mixture_of_other_formulas": [{"formula": "Sc2Ni12P7", "space_group": "P-6", "share_of_atoms": 0.904, "formation_energy_eV_per_atom": -0.796, "structure_is_from": "the Materials Project"}, {"formula": "NiP2", "space_group": "Pnnm", "share_of_atoms": 0.086, "formation_energy_eV_per_atom": -0.436, "structure_is_by_analogy": true}, {"formula": "ScP", "space_group": "Fm-3m", "share_of_atoms": 0.01, "formation_energy_eV_per_atom": -1.693, "structure_is_from": "the Materials Project"}], "energy_above_that_mixture_meV_per_atom": 57}, "structure": {"cell": {"a": 6.554, "c": 3.491}, "sites": [["Sc", "1a", 0, 0, 0], ["Ni", "3j", 0.5366, 0.4634, 0], ["Ni", "3k", 0.2004, 0.7996, 0.5], ["P", "1c", "1/3", "2/3", 0], ["P", "3k", 0.8156, 0.1844, 0.5]], "relaxed_in": "r²SCAN", "before_relaxation": {"source": "a calculated one from the Alexandria database", "space_group": "P-6m2", "cell": {"a": 6.597, "c": 3.522}, "sites": [["Sc", "1a", 0, 0, 0], ["Ni", "3j", 0.5363, 0.4637, 0], ["Ni", "3k", 0.2002, 0.7998, 0.5], ["P", "1c", "1/3", "2/3", 0], ["P", "3k", 0.8151, 0.1849, 0.5]]}}, "notes_on_the_results": {"notes": ["Through its 6 P, Sc shares faces with 2 Sc, edges with 12 Ni, and corners with 12 Ni. Through its 5 P, Ni1 shares edges with 2 Sc and 8 Ni, and corners with 4 Sc and 12 Ni (Ni–P–Ni 120 to 132°). Through its 4 P, Ni2 shares edges with 2 Sc and 6 Ni, and corners with 14 Ni (Ni–P–Ni 98 to 142°).", "The relaxed crystal is itself among the listed phases, one from Alexandria.", "No lower state came from starting with parallel spins."]}, "run_times": {"relaxation_and_ground_state": ["The learned potential PET-OMat, first guess at the structure, which DFT may not use (11 atoms): 7 s on 4 vCPUs (Intel Xeon).", "r²SCAN single point, 5 runs (11 atoms): from 11 s (270 k-points, light settings) to 27 s (896 k-points) on 4 vCPUs (AMD EPYC), summing to 1.7 min.", "r²SCAN relaxation (11 atoms, 396 k-points, 4 steps): 10 s on 16 vCPUs (AMD EPYC).", "r²SCAN single point with band energies (11 atoms, 396 k-points, bands at 158 k-points): 14 s on 16 vCPUs (AMD EPYC).", "Together these used 14 vCPU-minutes."]}}